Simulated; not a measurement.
{"formula": "Cu2GaRuO4", "space_group": "P-3m1", "property": "relaxed structure and formation energy", "method": {"name": "r²SCAN", "program": "dft", "known_error": "On oxides and halides in our tests, it missed measured formation enthalpies by 0.07 eV per atom and volumes by 1% on average. Its competing phases and elements may have used any of our builds. Put on one zero, their energies agreed within 0.13 meV per atom in nine of ten, but about one magnetic run in fifty ended in another state."}, "notes": ["A learned potential took the relaxation's first steps, and DFT finished it. No distortion of lower symmetry was looked for, except any that an order of spins or orbitals brings, so the crystal may be unstable against one.", "The hull is built from a list of measured and predicted phases of these elements, in the same method. Most of those were relaxed by a learned potential and then loosely by DFT, which in a few left the potential's cell as it was.", "In our tests the cohesive energies of 22 transition metals missed by 0.4 eV per atom on average, and a compound carries its elements' errors in proportion.", "A label such as O1 counts that element's sites, in the structure's order.", "Our list of phases has no other structure of this formula, so none was compared.", "r²SCAN binds monovalent Cu in oxides too weakly against divalent Cu and the metal, by about 0.1 eV for each Cu atom in our test against measurement. So it makes Cu₂O unstable against CuO and Cu, though the real one is stable.", "The calculation leaves out spin–orbit coupling, which is strong on Ru, and can change or remove the moments, and with them the order and any gap.", "r²SCAN can choose the wrong magnetic order, or give one to a crystal that really has none."], "caution": "Some of these results are doubtful; see the notes after them.", "structure": {"cell": {"a": 2.982, "c": 11.625}, "sites": [["Cu", "2d", "1/3", "2/3", 0.246], ["Ga", "1a", 0, 0, 0], ["Ru", "1b", 0, 0, 0.5], ["O", "2d", "1/3", "2/3", 0.0864], ["O", "2d", "1/3", "2/3", 0.4036]], "relaxed_in": "r²SCAN", "before_relaxation": {"source": "a calculated one from the Open Quantum Materials Database", "space_group": "P-3m1", "cell": {"a": 2.964, "c": 11.739}, "sites": [["Cu", "2d", "1/3", "2/3", 0.2449], ["Ga", "1a", 0, 0, 0], ["Ru", "1b", 0, 0, 0.5], ["O", "2d", "1/3", "2/3", 0.0875], ["O", "2d", "1/3", "2/3", 0.4006]]}}, "values": {"formation_energy_eV_per_atom": -1.133, "energy_above_hull_meV_per_atom": 69, "cohesive_energy_eV_per_atom": 4.67, "band_gap_eV": 0.32, "density_g_per_cm3": 6.71, "volume_Å3_per_atom": 11.19, "magnetic_order": "ferromagnetic", "kind_of_order_is_decided_in_this_method": false, "net_moment_μB_per_formula_unit": 1.0, "dimensions_of_bonding": 3, "is_polar": false, "nearest_neighbours_Å": {"Cu–O": 1.83, "Ga–O": 1.99, "Ru–O": 2.05}, "neighbours": {"Cu": "2 O at 1.83 and 1.86 Å (180° apart)", "Ga": "6 O at 1.99 Å [GaO₆ octahedron, angles 83 to 97°]", "Ru": "6 O at 2.05 Å [RuO₆ octahedron, angles 87 to 93°]", "O1": "1 Cu at 1.86 Å and 3 Ga at 1.99 Å", "O2": "1 Cu at 1.83 Å and 3 Ru at 2.05 Å"}, "shortest_distances_of_other_pairs_Å": {"Cu–Cu": 2.98, "Ga–Ga": 2.98, "Ru–Ru": 2.98, "Cu–Ga": 3.34, "Cu–Ru": 3.42}, "lowest_mixture_of_other_formulas": [{"formula": "CuGaO2", "space_group": "R-3m", "share_of_atoms": 0.5, "formation_energy_eV_per_atom": -1.509, "structure_is_from": "the Materials Project"}, {"formula": "RuO2", "space_group": "P4_2/mnm", "share_of_atoms": 0.375, "formation_energy_eV_per_atom": -1.193, "structure_is_from": "the Materials Project"}, {"formula": "Cu", "share_of_atoms": 0.125}], "energy_above_that_mixture_meV_per_atom": 69}, "notes_on_the_results": {"notes": ["Opposed spins lay about as low or lower in the rougher runs, and that order may not have been relaxed in the structure by which parallel spins then gained, so the kind of order isn't decided.", "Through its 6 O, Ga shares edges with 6 Ga. Through its 6 O, Ru shares edges with 6 Ru. That count leaves out Cu.", "The formation energy is relative to fcc Cu, α-Ga, hcp Ru and O₂ molecules.", "A distortion to a lower symmetry strains the crystal by up to 2.3% and shifts atoms by up to 0.07 Å, which is averaged out in the structure that is given. Before that averaging, Ru has 6 O at 2.04 to 2.07 Å.", "Whether the band gap is direct is left open, since the calculated cell, of 16 atoms, is nearly 2 copies of a smaller one, whose bands it folds together.", "Without a U, the gap in r²SCAN of a compound with moments on an open d shell can be several times too narrow."]}, "run_times": {"relaxation_and_ground_state": ["The learned potential PET-MAD, first guess at the structure, which DFT may not use (8 atoms): 12 s on 4 vCPUs (AMD EPYC).", "r²SCAN single point, 9 runs: from 5 s (8 atoms, 225 k-points, light settings) to 12 s (16 atoms, 144 k-points, spin-polarised, light settings) on 4 vCPUs (AMD EPYC), summing to 79 s.", "r²SCAN single point, 11 runs (spin-polarised): from 6 s (16 atoms, 144 k-points, light settings) to 1.8 min (32 atoms, 576 k-points) on 16 vCPUs (AMD EPYC), summing to 4.2 min.", "r²SCAN relaxation, 2 runs (spin-polarised): 12 s (8 atoms, 676 k-points, 6 steps) and 98 s (32 atoms, 108 k-points, 14 steps) on 16 vCPUs (AMD EPYC).", "r²SCAN single point (32 atoms, 72 k-points, spin-polarised, light settings): 32 s on 16 vCPUs (AMD EPYC).", "r²SCAN single point, 2 runs (32 atoms, 576 k-points, spin-polarised): 2.6 to 6.1 min each on 16 vCPUs (Intel Xeon).", "r²SCAN single point (16 atoms, 216 k-points, spin-polarised): 1.9 min on 4 vCPUs (Intel Xeon).", "r²SCAN relaxation, 3 runs (32 atoms, spin-polarised): from 73 s (60 k-points, 9 steps) to 3.1 min (576 k-points, 2 steps) on 16 vCPUs (Intel Xeon), summing to 5.6 min.", "r²SCAN single point with band energies, 3 runs (16 atoms, 216 k-points, spin-polarised): from 63 s (bands at 214 k-points) to 1.9 min (bands at 15 k-points) on 4 vCPUs (Intel Xeon), summing to 4.8 min.", "Together these used 6.1 vCPU-hours."]}}